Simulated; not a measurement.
{"material": "amorphous SiO₂/largely crystalline HfO₂ with an oxide layer of 50% Dy and 50% Ra, at 3.6×10¹⁴ cations/cm²", "family": "thinner and thicker dipole layers between amorphous silica and largely crystalline hafnia", "design": {"dopant": "Ra", "codopant": "Dy", "share": 50, "cations": 4}, "added_cations_1e14_per_cm2": {"Dy": 1.81, "Ra": 1.81}, "method": "Learned potentials made this structure. NEP89 quenched the two films, and PET-MAD relaxed them, and then, with every mass set to 25 u, melted the middle of the stack at 5000 K, held it at 3200 K for 4.5 ps, cooled it to 1400 K in 9 ps and then to 100 K, and relaxed it. r²SCAN in our DFT code at 500 eV (PAW, Γ point, dipole correction) then relaxed it for up to 12 steps, towards 0.12 eV/Å. Atoms tagged 0 stayed where the potentials put them, and those tagged 2 moved as one body. The undoped stacks' and crystalline oxides' values were calculated beforehand in our DFT code, with the same PAW files. A threshold shift is the vacuum step of a blank, which is the same stack with a layer of HfO₂, less this stack's. The learned potential is poor for open 4f shells, so it melted Y in place of Dy, and only the DFT relaxation tells the two apart. There Dy is trivalent, with its 4f electrons held in the core, so their levels are left out of the gap. The blank's layer has as many cations as this one. What HSE06 adds to the blank is taken from a blank with eight. No cell was tested for whether bonds still join the silica to the hafnia.", "check_against_measurements": "At this dose the method failed its check. With La, Al and Y, mean shifts from the blank were 0.165 V off, where predicting no shift gives 0.166, though the three came out in the measured order. From the stack with no layer, which wasn't the check's zero, they were 0.05 V off. The measured values were interpolated or scaled from other doses, and the other elements and quantities are unchecked at this one. Measured with Dy alone, in other stacks: about −0.25 V from a 1 nm cap, of which an unknown share reached the interface (Van Elshocht et al., Journal of Vacuum Science and Technology B 27, 209, 2009). No measured shift was compared for Ra.", "limits": "There is no silicon channel, gate metal or fixed charge, and the layer was put at the interface by hand. The potentials have no explicit long-range electrostatics. PET-MAD's energies favour large dipoles more than r²SCAN's do, so it probably exaggerates differences between layers. The slab's free faces can set its gap. The melt's height is fixed by an assumed volume for each oxide, which the added thickness mostly repeats.", "note": "This is one small glass. Its step scatters from glass to glass by 0.6 to 1.2 V, depending on the layer, so only the mean of many is a prediction. A state's shares are as our DFT code divides it among the atoms, and another division would give other shares.", "caution": "Some of these results are doubtful; see the notes after them.", "zero_of_the_shifts": "The blank only adds HfO₂ to HfO₂, which should shift nothing, yet its vacuum step lies 0.21 ± 0.05 V from that of the stack with no layer, for an unknown cause. So the zero of these shifts is unsure by about that much, and those from the blank were mostly more negative than the measured ones.", "threshold_shift_of_all_cells_V": {"mean": -0.518, "standard_error": 0.079, "cells": 128, "mean_from_the_stack_with_no_layer": -0.305}, "r2SCAN": {"vacuum_step_hafnia_less_silica_eV": -1.57, "slab_gap_eV": 4.294, "highest_filled_state_shares": {"O": 0.95, "Si": 0.0, "Hf": 0.05, "Ra": 0.0, "Dy": 0.0}, "lowest_empty_state_shares": {"O": 0.39, "Si": 0.0, "Hf": 0.6, "Ra": 0.0, "Dy": 0.0}, "threshold_shift_V": -0.09, "largest_force_left_eV_per_angstrom": 0.088, "dopants": {"Dy": {"effective_coordination_number": 5.51, "oxygen_bond_angstrom": 2.268, "share_of_its_oxygens_on_Si": 0.27, "share_of_its_oxygens_on_Hf": 0.91}, "Ra": {"effective_coordination_number": 7.72, "oxygen_bond_angstrom": 2.83, "share_of_its_oxygens_on_Si": 0.0, "share_of_its_oxygens_on_Hf": 1.0}}, "Si_O_Si_bridges": 43, "oxygens_on_one_Si": 10, "O_O_bonds": 0}, "structure_from_the_learned_potentials": {"cell_angstrom": [10.5, 10.5, 28.0], "elements": "O Si O O O O Si O O O Si O O O Si O O Si O Si O Si O O O Si O Si Si O Si Si O O O O Si O O O O O Si O O O O O Si Si Si Si O O O O O O O O Si O O Si Si Si O O Si O Si O O Hf O Hf Hf Hf Hf O Hf O Hf Hf O O Hf O Hf O Hf O Hf O O Hf O O O Hf O Hf O O O O O O O O O O Hf O O O O O O O O O O O Hf Hf Hf O Hf O O Hf O O O O Hf O Hf O Hf O O O Ra O Dy O Ra Dy O O O", "tags": "010100001001101001000101011101000010001111011110110101011011111010010011112211221221121212112222111112212221122121222111122212211112121112222121111111111", "positions_angstrom": [[2.121, 7.28, 5.313], [6.174, 9.423, 9.871], [10.264, 1.556, 8.048], [1.881, 6.74, 15.168], [2.691, 8.242, 7.802], [8.355, 8.876, 6.868], [4.831, 10.38, 6.197], [0.05, 10.174, 6.087], [1.235, 1.729, 14.52], [6.27, 8.581, 8.435], [0.687, 0.964, 6.824], [1.978, 9.369, 10.647], [1.445, 2.409, 9.92], [10.127, 7.461, 5.684], [1.054, 8.164, 11.186], [0.096, 8.623, 8.1], [5.405, 4.219, 6.463], [5.219, 4.767, 10.17], [1.073, 3.748, 7.653], [0.381, 2.865, 8.807], [3.674, 9.359, 5.618], [9.233, 3.582, 10.998], [3.021, 3.514, 5.79], [7.419, 8.853, 10.789], [0.8, 4.905, 5.329], [7.327, 5.485, 12.183], [7.574, 7.053, 12.644], [0.388, 0.727, 13.585], [0.868, 6.426, 5.897], [8.125, 2.411, 10.987], [1.425, 3.586, 6.078], [3.498, 0.993, 8.419], [4.831, 1.484, 5.723], [4.603, 10.494, 7.789], [6.369, 0.567, 10.165], [6.742, 6.724, 6.706], [9.913, 8.779, 6.638], [4.023, 2.496, 8.021], [3.486, 0.793, 10.003], [2.67, 2.906, 12.189], [7.088, 2.059, 15.419], [8.697, 5.007, 11.507], [6.857, 8.356, 6.949], [3.786, 4.919, 10.969], [1.875, 5.229, 12.969], [9.717, 3.751, 9.469], [6.232, 5.676, 11.034], [1.055, 6.288, 7.515], [3.173, 4.422, 12.41], [1.301, 6.587, 13.635], [1.317, 7.613, 8.405], [8.387, 8.364, 11.956], [0.813, 2.128, 5.674], [9.927, 8.359, 11.465], [2.126, 0.716, 7.567], [3.674, 10.322, 12.504], [1.002, 0.863, 12.081], [6.137, 9.443, 5.953], [6.368, 1.728, 12.727], [1.209, 7.123, 9.948], [3.461, 9.98, 10.971], [0.024, 3.251, 11.906], [4.212, 4.451, 13.669], [5.452, 5.758, 7.076], [6.572, 1.94, 11.064], [3.242, 7.932, 6.285], [4.287, 6.706, 6.469], [4.711, 9.036, 10.46], [4.372, 2.923, 6.478], [5.309, 5.519, 8.683], [1.318, 2.342, 11.528], [10.232, 6.826, 13.87], [2.884, 10.442, 16.475], [0.914, 6.321, 17.13], [2.652, 3.416, 20.666], [4.403, 4.83, 21.152], [6.443, 7.852, 14.508], [9.59, 3.754, 18.469], [4.402, 10.078, 21.165], [6.157, 5.942, 20.872], [9.391, 8.082, 18.741], [9.651, 3.413, 20.67], [0.902, 4.828, 21.152], [2.571, 0.338, 18.387], [2.563, 4.021, 16.342], [2.652, 0.69, 20.869], [9.81, 0.418, 17.544], [4.401, 8.704, 22.637], [7.666, 0.622, 14.279], [7.899, 3.455, 22.625], [5.784, 3.201, 14.415], [8.258, 9.155, 13.411], [9.653, 2.162, 22.254], [2.652, 8.664, 20.682], [4.399, 3.458, 22.623], [0.904, 10.076, 21.165], [1.779, 7.702, 12.551], [0.563, 7.046, 18.873], [8.826, 2.058, 17.895], [9.712, 8.468, 14.925], [5.963, 4.404, 16.103], [7.904, 4.828, 21.155], [0.902, 6.262, 22.683], [4.509, 7.648, 14.193], [4.403, 1.019, 22.682], [6.15, 3.418, 20.668], [6.15, 8.666, 20.682], [7.837, 4.538, 18.797], [4.545, 4.754, 19.076], [0.903, 1.018, 22.684], [0.905, 3.457, 22.623], [8.481, 9.92, 18.754], [2.653, 7.409, 22.261], [6.913, 4.632, 13.455], [7.908, 6.262, 22.685], [9.652, 0.685, 20.874], [6.155, 0.691, 20.871], [10.33, 8.161, 16.808], [9.641, 5.124, 16.924], [5.813, 6.948, 16.273], [8.898, 10.275, 15.83], [9.654, 5.94, 20.868], [9.651, 8.662, 20.68], [4.403, 6.264, 22.681], [7.505, 5.761, 16.843], [7.901, 10.076, 21.167], [6.153, 2.166, 22.252], [8.136, 7.128, 15.45], [2.864, 4.109, 18.404], [2.868, 6.148, 17.553], [0.971, 1.633, 17.402], [2.654, 2.167, 22.251], [3.414, 2.18, 18.051], [2.651, 5.943, 20.867], [0.758, 10.035, 18.936], [4.276, 1.852, 14.986], [2.503, 2.069, 15.931], [7.903, 1.017, 22.687], [9.654, 7.409, 22.261], [0.903, 8.704, 22.637], [6.154, 7.411, 22.263], [7.758, 7.091, 18.293], [7.898, 8.702, 22.639], [4.307, 10.139, 19.047], [4.901, 7.57, 18.655], [6.102, 9.767, 14.828], [3.895, 9.893, 14.495], [0.59, 9.712, 14.145], [6.129, 2.137, 18.186], [3.947, 5.832, 15.504], [0.943, 4.514, 18.911], [9.353, 1.196, 13.511], [5.696, 3.19, 10.408]]}, "structure_after_r2SCAN": {"cell_angstrom": [10.5, 10.5, 28.0], "elements": "O Si O O O O Si O O O Si O O O Si O O Si O Si O Si O O O Si O Si Si O Si Si O O O O Si O O O O O Si O O O O O Si Si Si Si O O O O O O O O Si O O Si Si Si O O Si O Si O O Hf O Hf Hf Hf Hf O Hf O Hf Hf O O Hf O Hf O Hf O Hf O O Hf O O O Hf O Hf O O O O O O O O O O Hf O O O O O O O O O O O Hf Hf Hf O Hf O O Hf O O O O Hf O Hf O Hf O O O Ra O Dy O Ra Dy O O O", "tags": "010100001001101001000101011101000010001111011110110101011011111010010011112211221221121212112222111112212221122121222111122212211112121112222121111111111", "positions_angstrom": [[2.121, 7.28, 5.313], [6.208, 9.453, 9.851], [10.264, 1.556, 8.048], [1.975, 6.823, 15.084], [2.691, 8.242, 7.802], [8.355, 8.876, 6.868], [4.831, 10.38, 6.197], [0.05, 10.174, 6.087], [1.263, 1.778, 14.4], [6.27, 8.581, 8.435], [0.687, 0.964, 6.824], [2.028, 9.377, 10.58], [1.493, 2.448, 9.876], [10.127, 7.461, 5.684], [1.103, 8.189, 11.148], [0.096, 8.623, 8.1], [5.405, 4.219, 6.463], [5.249, 4.776, 10.156], [1.073, 3.748, 7.653], [0.381, 2.865, 8.807], [3.674, 9.359, 5.618], [9.28, 3.612, 10.985], [3.021, 3.514, 5.79], [7.478, 8.88, 10.723], [0.8, 4.905, 5.329], [7.398, 5.51, 12.138], [7.631, 7.084, 12.577], [0.437, 0.754, 13.471], [0.868, 6.426, 5.897], [8.154, 2.462, 10.969], [1.425, 3.586, 6.078], [3.498, 0.993, 8.419], [4.831, 1.484, 5.723], [4.603, 10.494, 7.789], [6.42, 0.597, 10.114], [6.742, 6.724, 6.706], [9.913, 8.779, 6.638], [4.023, 2.496, 8.021], [3.517, 0.82, 9.998], [2.728, 2.94, 12.143], [7.178, 2.111, 15.333], [8.778, 5.053, 11.476], [6.857, 8.356, 6.949], [3.82, 4.966, 10.933], [1.925, 5.263, 12.926], [9.728, 3.766, 9.446], [6.291, 5.667, 10.999], [1.055, 6.288, 7.515], [3.22, 4.459, 12.366], [1.369, 6.634, 13.577], [1.317, 7.613, 8.405], [8.439, 8.394, 11.893], [0.813, 2.128, 5.674], [9.981, 8.398, 11.418], [2.126, 0.716, 7.567], [3.666, 10.379, 12.475], [1.058, 0.889, 11.974], [6.137, 9.443, 5.953], [6.415, 1.724, 12.672], [1.226, 7.117, 9.938], [3.489, 10.005, 10.954], [0.084, 3.28, 11.872], [4.285, 4.502, 13.595], [5.452, 5.758, 7.076], [6.609, 1.963, 11.025], [3.242, 7.932, 6.285], [4.287, 6.706, 6.469], [4.763, 9.076, 10.479], [4.372, 2.923, 6.478], [5.309, 5.519, 8.683], [1.379, 2.38, 11.48], [10.302, 6.864, 13.811], [2.902, 10.528, 16.345], [0.992, 6.379, 17.02], [2.758, 3.53, 20.51], [4.508, 4.945, 20.996], [6.508, 7.91, 14.427], [9.684, 3.835, 18.316], [4.507, 10.192, 21.01], [6.262, 6.057, 20.716], [9.486, 8.191, 18.592], [9.756, 3.527, 20.514], [1.007, 4.942, 20.996], [2.666, 0.453, 18.256], [2.622, 4.121, 16.188], [2.757, 0.805, 20.714], [9.877, 0.537, 17.417], [4.506, 8.818, 22.481], [7.716, 0.674, 14.188], [8.004, 3.569, 22.469], [5.846, 3.245, 14.385], [8.284, 9.188, 13.332], [9.758, 2.276, 22.098], [2.757, 8.779, 20.526], [4.504, 3.573, 22.467], [1.009, 10.19, 21.01], [1.856, 7.735, 12.492], [0.636, 7.127, 18.754], [8.882, 2.154, 17.776], [9.768, 8.53, 14.833], [6.007, 4.45, 16.02], [8.009, 4.942, 21.0], [1.007, 6.377, 22.527], [4.579, 7.73, 14.114], [4.508, 1.134, 22.526], [6.255, 3.532, 20.512], [6.255, 8.78, 20.526], [7.952, 4.638, 18.665], [4.651, 4.835, 18.921], [1.008, 1.132, 22.528], [1.01, 3.571, 22.467], [8.568, 10.037, 18.632], [2.758, 7.524, 22.105], [6.995, 4.657, 13.41], [8.013, 6.376, 22.53], [9.757, 0.799, 20.718], [6.26, 0.805, 20.716], [10.431, 8.233, 16.686], [9.72, 5.204, 16.778], [5.886, 6.985, 16.174], [8.978, 10.345, 15.718], [9.759, 6.055, 20.712], [9.756, 8.776, 20.525], [4.508, 6.378, 22.525], [7.581, 5.839, 16.758], [8.006, 10.19, 21.012], [6.258, 2.28, 22.097], [8.201, 7.209, 15.368], [2.964, 4.217, 18.259], [2.949, 6.225, 17.429], [1.02, 1.758, 17.272], [2.758, 2.281, 22.096], [3.463, 2.284, 17.881], [2.756, 6.057, 20.711], [0.84, 10.157, 18.802], [4.337, 1.898, 14.91], [2.542, 2.168, 15.797], [8.008, 1.131, 22.531], [9.759, 7.523, 22.105], [1.008, 8.818, 22.481], [6.26, 7.526, 22.107], [7.857, 7.191, 18.18], [8.003, 8.817, 22.483], [4.405, 10.282, 18.89], [4.94, 7.656, 18.553], [6.174, 9.816, 14.774], [3.972, 9.95, 14.454], [0.647, 9.745, 14.02], [6.195, 2.211, 18.09], [4.035, 5.9, 15.409], [1.036, 4.611, 18.756], [9.395, 1.2, 13.372], [5.715, 3.199, 10.383]]}, "notes_on_the_results": {"known_limit": "Where our DFT code holds a lanthanide's 4f shell in the core, it uses pslibrary's PAW files with an added f projector. That projector was set by agreement with VASP, so a repeat in VASP isn't wholly independent. "}, "run_times": ["melt and quench of 2 cells with the learned potential PET-MAD, 64 runs (153 atoms): 2,595 to 5,361 s each on 4 vCPUs (AMD EPYC, Intel Xeon).", "r²SCAN relaxation in our DFT code, 128 runs (153 atoms): 208 to 2,687 s each on 16 vCPUs (AMD EPYC, Intel Xeon).", "HSE06 single point in our DFT code, 4 runs (153 atoms): 413 to 945 s each on 16 vCPUs (AMD EPYC, Intel Xeon)."]}